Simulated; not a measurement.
{"formula": "Y2CuSn", "space_group": "Amm2", "property": "relaxed structure and formation energy", "method": {"name": "r²SCAN", "program": "dft", "known_error": "On alloys and other crystals with few anions or none in our tests, it missed measured formation enthalpies by 0.05 eV per atom and volumes by 1.5% on average. Its competing phases and elements may have used any of our builds. Put on one zero, their energies agreed within 0.13 meV per atom in nine of ten, but about one magnetic run in fifty ended in another state."}, "notes": ["A learned potential took the relaxation's first steps, and DFT finished it. No distortion of lower symmetry was looked for, except any that an order of spins or orbitals brings, so the crystal may be unstable against one.", "The values with spin–orbit coupling rest on a further run, with no atom moved. All the others leave it out.", "The hull is built from a list of measured and predicted phases of these elements, in the same method. Most of those were relaxed by a learned potential and then loosely by DFT, which in a few left the potential's cell as it was.", "In our tests the cohesive energies of 22 transition metals missed by 0.4 eV per atom on average, and a compound carries its elements' errors in proportion.", "The states at the Fermi level are averaged over about 0.1 eV.", "A label such as Y1 counts that element's sites, in the structure's order.", "The formation energy is relative to hcp Y (ferromagnetic in r²SCAN, unlike the real metal; the moments lower that metal by about 40 meV per Y atom), fcc Cu and grey Sn.", "r²SCAN puts grey tin, the reference for Sn, about 0.1 eV per atom too far below white tin, the metal (against the real difference in Mehl et al., arXiv:2010.07168). So a metal's formation energy can be about 0.1 eV too high for each Sn atom, as our fit to measured intermetallics also finds, with a wide scatter. That changes its energy above the hull only where elemental Sn is a competing phase."], "values": {"formation_energy_eV_per_atom": -0.547, "energy_above_hull_meV_per_atom": 104, "cohesive_energy_eV_per_atom": 4.4, "band_gap_eV": 0.0, "states_at_fermi_level_per_eV_per_atom": 0.52, "unenhanced_sommerfeld_coefficient_mJ_per_K2_per_mol_of_atoms": 1.22, "density_g_per_cm3": 5.96, "volume_Å3_per_atom": 25.1, "magnetic_order": "none", "formation_energy_with_spin_orbit_eV_per_atom": -0.548, "band_gap_with_spin_orbit_eV": 0.0, "states_at_fermi_level_with_spin_orbit_per_eV_per_atom": 0.51, "dimensions_of_bonding": 3, "is_polar": true, "nearest_neighbours_Å": {"Cu–Sn": 2.74, "Y–Cu": 3.07}, "neighbours": {"Y1": "3 Cu (1 at 3.07 and 2 at 3.27 Å), 4 Sn at 3.10 Å and 6 Y (2 at 3.80 and 4 at 3.86 Å)", "Y2": "4 Cu at 3.08 Å, 3 Sn (2 at 3.17 and 1 at 3.19 Å) and 6 Y (2 at 3.80 and 4 at 3.86 Å)", "Cu": "2 Sn at 2.74 Å (103° apart) and 7 Y (1 at 3.07, 4 at 3.08 and 2 at 3.27 Å)", "Sn": "2 Cu at 2.74 Å (103° apart) and 7 Y (4 at 3.10, 2 at 3.17 and 1 at 3.19 Å)"}, "lowest_mixture_of_other_formulas": [{"formula": "Y5Sn3", "space_group": "P6_3/mcm", "share_of_atoms": 0.667, "formation_energy_eV_per_atom": -0.866, "structure_is_from": "the Materials Project"}, {"formula": "YCu2", "space_group": "Imma", "share_of_atoms": 0.167, "formation_energy_eV_per_atom": -0.244, "structure_is_from": "the Materials Project"}, {"formula": "YCu5", "space_group": "P6/mmm", "share_of_atoms": 0.167, "formation_energy_eV_per_atom": -0.194, "structure_is_from": "the Materials Project"}], "energy_above_that_mixture_meV_per_atom": 104}, "structure": {"cell": {"a": 4.273, "b": 4.227, "c": 11.114}, "sites": [["Y", "2a", 0, 0, 0], ["Y", "2b", 0.5, 0, 0.2827], ["Cu", "2a", 0, 0, 0.7242], ["Sn", "2b", 0.5, 0, 0.5701]], "relaxed_in": "r²SCAN", "before_relaxation": {"source": "a guess, made by putting other elements into a known structure and scaling its cell", "space_group": "Amm2", "cell": {"a": 4.32, "b": 4.135, "c": 11.092}, "sites": [["Y", "2a", 0, 0, 0], ["Y", "2b", 0.5, 0, 0.2818], ["Cu", "2a", 0, 0, 0.7355], ["Sn", "2b", 0.5, 0, 0.5618]]}}, "notes_on_the_results": {"notes": ["Another structure of this formula, one built by analogy with a form of Pm₂CuSn, in space group Fm-3m, lies 74 meV per atom above the crystal.", "No lower state came from starting with parallel or opposed spins."]}, "run_times": {"relaxation_and_ground_state": ["The learned potential PET-MAD, first guess at the structure, which DFT may not use (4 atoms): 8 s on 4 vCPUs (AMD EPYC).", "r²SCAN single point, 9 runs: from 8 s (4 atoms, 320 k-points, light settings) to 38 s (8 atoms, 160 k-points, spin-polarised, light settings) on 4 vCPUs (AMD EPYC), summing to 2.9 min.", "r²SCAN single point, 2 runs (8 atoms, 192 k-points, spin-polarised, light settings): 21 to 32 s each on 16 vCPUs (AMD EPYC).", "r²SCAN relaxation (4 atoms, 420 k-points, 4 steps): 21 s on 4 vCPUs (AMD EPYC).", "r²SCAN relaxation (4 atoms, 2,160 k-points, 4 steps): 20 s on 16 vCPUs (AMD EPYC).", "r²SCAN single point with band energies (4 atoms, 480 k-points, bands at 358 k-points): 24 s on 4 vCPUs (AMD EPYC).", "r²SCAN single point with density of states (4 atoms, 1,890 k-points): 14 s on 16 vCPUs (AMD EPYC).", "r²SCAN+SOC single point with density of states (4 atoms, 1,890 k-points): 45 s on 16 vCPUs (AMD EPYC).", "Together these used 50 vCPU-minutes."]}}